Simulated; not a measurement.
{"formula": "AgSnO(AsO4)", "space_group": "C2/c", "property": "point defect", "of": {"defect": "Mo on As's site"}, "method": {"name": "r²SCAN supercell at one k-point, searched from several starting structures in PBEsol, corrected for its size, and set against HSE06's band edges", "program": "VASP 6.6.1, with our DFT code for the band edges and the permittivity, and pydefect 0.10.1 for the correction"}, "notes": ["Charges from +1 to −1 were calculated, in a supercell of 80 atoms whose images lie 10.4 Å apart. There, at one mean-value k-point, away from Γ, VASP relaxed ten defect structures with PBEsol, and then, with r²SCAN, the best at each charge that the defect held. A relaxation stops, often at its first step in the second functional, once it is predicted to gain under 4 meV more in the first or 8 meV in the second, and that gain is counted. One that runs out of steps may have up to 50 meV left. The size correction (after Kumagai and Oba) uses a static permittivity of 9.2 to 11.6 by axis.", "Only the nearest neighbours are listed, so longer bonds may be left out.", "The remaining notes are on the crystal's structure and ground state.", "r²SCAN puts Cu's and Ag's filled d levels too high, so such a compound's gap is typically 0.8 to 1.5 eV too narrow, and can close."], "caution": "Some of these results are doubtful; see the notes after them.", "structure": {"cell": {"a": 6.998, "b": 9.05, "c": 7.32, "beta": 114.95}, "sites": [["Ag", "4e", 0, 0.3321, 0.25], ["Sn", "4a", 0, 0, 0], ["As", "4e", 0, 0.6819, 0.25], ["O", "4e", 0, 0.0788, 0.25], ["O", "8f", 0.1032, 0.2114, 0.6235], ["O", "8f", 0.1838, 0.4315, 0.9159]], "relaxed_in": "r²SCAN", "starting_structure": "a calculated one from the Alexandria database"}, "values": {"host_band_gap_eV": 2.3, "stable_charges": [1, 0], "further_charges_may_be_stable": true, "transition_levels": [{"charges": "+1/0", "above_valence_band_eV": 2.0, "below_conduction_band_eV": 0.29, "kind": "electron localised at the defect"}], "formation_energy_with_fermi_level_at_valence_band_top_eV": {"+1": -0.5, "0": 1.5}, "formation_energy_with_fermi_level_in_mid_gap_eV": 0.64, "growth_for_these_energies": {"chemical_potentials_from_elements_at_0_K_eV": {"Mo": -5.15, "As": -1.85}, "in_equilibrium_with": ["elemental Ag", "solid SnO₂ from the Materials Project", "solid SnAs₂O₇ (structure by analogy)", "solid Ag₃AsO₄ (structure by analogy)", "solid Ag₃Mo₃O₉(AsO₄) from the Materials Project"]}, "unpaired_electrons": {"+1": 0, "0": 1}, "capture_of_a_carrier": {"charge_before": 0, "captures": "hole", "zero_phonon_line_eV": 2.0, "relaxation_energy_eV": 0.69, "mean_phonon_energy_meV": 82, "huang_rhys_factor": 8.4, "classical_barrier_to_nonradiative_capture_eV": 0.63, "emission_peak_if_radiative_eV": 1.32, "emission_width_at_300_K_eV": 0.58}}, "ground_state": {"method": "r²SCAN", "program": "our DFT code", "energy_above_hull_meV_per_atom": 2, "magnetic_order": "none"}, "notes_on_the_results": {"notes": ["Aligned by the mean electrostatic potential, HSE06's valence-band top lies 0.92 eV below r²SCAN's, and its conduction-band bottom 0.35 eV above r²SCAN's, whose gap is 1.02 eV with the supercell's settings. These values leave out spin–orbit coupling, which narrows the ground state's gap by 0.05 eV. Unless it is said below, a deep level stays put while those edges move, so its depth changes by that edge's shift.", "At the level (+1/0) the electron is localised on a single Mo (one with 4 O neighbours). Its energy is taken from the orbital that it fills, in the distorted cell with that orbital empty, since r²SCAN would spread it out, and moves with the conduction-band bottom from r²SCAN to HSE06. It isn't known whether the defect can turn negative, since no starting structure put a second electron into the first one's distortion.", "At a charge of +1, it has 4 O at 1.78 Å, where As had 4 O at 1.69 Å. At a charge of 0 the defect has the localised electron. 63% of its orbital is on one Mo, with 6% on one O nearby. The Mo's 4 bonds to O, of 1.78 Å, lengthen by 0.04 Å.", "By these energies the crystal can't form from O₂ at 1000 K and 1 bar (−1.10 eV for O), so, of the growths that its competing phases allow, the one that needs the least of that gas is taken, whether or not it is the best. These energies put the crystal 2 meV per atom above its competing phases of other formulas, which is within the functional's error, so it is taken as level with them, which narrows the chemical potentials' range or fixes them.", "At a charge of 0 the defect can capture a hole from the valence-band top, which frees 2.00 eV. The atoms then move, by 2.3 amu^½ Å in mass-weighted distance, and give 0.69 eV to phonons, so the emission peaks at 1.32 eV. Of that relaxation, 0.30 eV is the correction for the cell's size, mostly for the ions' polarisation beyond it. The motion and its forces are only those within the cell. By the forces that set off that motion, the phonons' mean energy is 82 meV, and so the Huang–Rhys factor is 8.4. That makes the band 0.56 eV wide at half its height in the cold, and 0.58 eV at 300 K. The two states' parabolas cross 0.63 eV up, which is the classical barrier to capture without light. Any error in HSE06's gap passes into these energies. Stiff modes rule the phonons' mean energy, so the Huang–Rhys factor is a lower bound. The hole is taken from its band's edge, though by this method it first traps itself in this crystal, by 0.68 eV, which would lower the zero-phonon line by as much. In our tests in GaN, this method's emission peaks were 0.15 to 0.9 eV too low.", "Where Mo has a partly filled d or f shell, its levels are less sure, since r²SCAN misplaces such a shell. At a charge of −1 the extra electrons spread widely from each of the search's usual starting structures that settled in PBEsol, whose conduction band lies too low. So three distorted starting structures were relaxed again at a k-point where that band lies 1.02 eV higher. None gave a settled structure with those electrons localised in the gap. A DX centre isn't ruled out.", "With the Fermi level less than 0.50 eV above the valence-band top its energy is below zero, so it would form until it had pushed the Fermi level back."], "on_the_method": {"known_error": "Twenty donors' levels were 0.15 eV from measured ones on average, but the seven deeper than 0.1 eV were 0.4 off and the worst 1.4; formation energies were 0.5 eV off for Schottky and Frenkel pairs, nearly all in halides, and a like calculation of neutral oxygen vacancies was 0.8 eV off."}}, "run_times": {"this_property": ["Our DFT code, r²SCAN single point (16 atoms, 45 k-points): 6 s on 4 vCPUs (AMD EPYC).", "Our DFT code, HSE06 single point with band energies (16 atoms, 84 k-points, bands at 2 k-points): 1.9 min on 16 vCPUs (AMD EPYC).", "Our DFT code, r²SCAN single point with band energies (16 atoms, 100 k-points, bands at 4 k-points): 13 s on 4 vCPUs (AMD EPYC).", "Our DFT code, r²SCAN DFPT Γ-point phonons, permittivity and Born charges with their ground state (16 atoms, 120 k-points, further k-points of its own for the field's response): 1.8 min on 16 vCPUs (AMD EPYC).", "pydefect, finite-size charge corrections, 17 runs: 1 to 3 s each on 4 vCPUs (AMD EPYC), summing to 39 s.", "Its runs, timed or not, include those on the perfect crystal, and any on an element, but not those behind its hull of competing phases."]}}